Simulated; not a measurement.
{"formula": "LaBiSb", "space_group": "Cmce", "property": "orbital make-up of the electronic states", "method": {"name": "r²SCAN+rVV10, with Löwdin's projections of the states", "program": "our DFT code", "known_error": "In our tests on 61 crystals, our DFT code and VASP agreed within 0.05 eV on a centre and 1 point on a share nine times in ten, but another choice of orbitals often changes a share by 10 to 60% of itself, and typically moves a centre by 0.1 eV, or by 0.3 for an early metal's d and 0.7 for a metal's p."}, "notes": ["Our DFT code projects the states on free atoms' orbitals, made orthogonal by Löwdin's method, and our own script averages over energy, so counts and shares are approximate.", "A shell's centre is the mean energy of the middle 80% of its filled states, over all its element's atoms, and its marks are the means around their 10% and 90% points. Its count includes its share of the bonds, so a formally empty shell has one too.", "Energies are from the Fermi level, and states are counted down to −12 eV, or −17 for La 5d, Bi 6s, Bi 6p, Sb 5s and Sb 5p. A shell may have gaps between its marks, so its centre is a mean and needn't be a level. Weight in a distant band can pull a mark far out, and the centre too.", "Densities of states are of both spins, and are converged to about 5%, except beside narrow peaks and in dips. Those at the Fermi level are averaged over about 0.1 eV, so beside a steep edge they take in its tail.", "The rest of the states lies in shells that aren't named, such as most elements' outer s, or in no orbital, as between the atoms. Most metals' empty p shells aren't projected on, so their neighbours' counts and shares take in part of that weight.", "The d shell of La is wide enough to take in part of the neighbours' states, so its weight in the filled states and at the Fermi level can be too high.", "The f shell of La is empty in the free atom, so its count is mixed in from other states, and its weight in the filled states and at the Fermi level depends much on the projection.", "These states are calculated without spin–orbit coupling, which would split Bi 6p and Sb 5p."], "values": {"filled_shells": {"La 5d": {"electrons_per_atom": 2.1, "centre_eV": null, "lower_mark_eV": null, "upper_mark_eV": -0.5}, "La 4f": {"electrons_per_atom": 0.2, "centre_eV": -1.12, "lower_mark_eV": -4.2, "upper_mark_eV": -0.3}, "Bi 6s": {"electrons_per_atom": 1.7, "centre_eV": -10.66, "lower_mark_eV": -12.3, "upper_mark_eV": -6.9}, "Bi 6p": {"electrons_per_atom": 3.2, "centre_eV": -2.34, "lower_mark_eV": null, "upper_mark_eV": -0.7}, "Sb 5s": {"electrons_per_atom": 1.6, "centre_eV": -8.67, "lower_mark_eV": -9.9, "upper_mark_eV": -6.6}, "Sb 5p": {"electrons_per_atom": 3.5, "centre_eV": -1.89, "lower_mark_eV": -3.8, "upper_mark_eV": -0.5}}, "states_at_the_fermi_level_per_eV_per_atom": 0.26, "mean_states_per_eV_per_atom_in_ranges_from_the_fermi_level": {"−1.5 to 0 eV": 0.77, "−0.3 to 0 eV": 0.36, "0 to 0.3 eV": 0.2, "0 to 1.5 eV": 0.35}, "shares_at_the_fermi_level_percent": {"Sb 5p": 36, "Bi 6p": 33, "La 5d": 19, "La 4f": 7, "Bi 6s": 3, "the rest": 3}, "states_at_the_fermi_level_per_eV_per_atom_of_its_element": {"La 5d": 0.14, "La 4f": 0.054, "Bi 6s": 0.026, "Bi 6p": 0.25, "Sb 5s": 0.003, "Sb 5p": 0.28}}, "structure": {"cell": {"a": 6.438, "b": 6.342, "c": 18.781}, "sites": [["La", "8f", 0, 0.135, 0.1054], ["Bi", "8e", 0.25, 0.3655, 0.25], ["Sb", "8f", 0, 0.1273, 0.4373]], "relaxed_in": "r²SCAN+rVV10", "starting_structure": "a calculated one, made by putting other elements into a structure from the Materials Project or the Crystallography Open Database and relaxing it with the learned potential PET-OMat"}, "ground_state": {"method": "r²SCAN+rVV10", "program": "our DFT code", "energy_above_hull_meV_per_atom": 27, "magnetic_order": "none"}, "notes_on_the_results": {"notes": ["Part of La 5d lies far down, among the s bands, which pull its lower mark down to −7.7 eV, and can pull its centre too, which comes out at −2.09 eV, so neither is given as a value.", "Part of Bi 6p lies far down, among the s bands, which pull its lower mark down to −5.7 eV, so that isn't given as a value.", "Within 1.5 eV of the Fermi level the density of states, per eV and atom and averaged over about 0.1 eV, is highest (1.12) at −0.80 eV. Within 1.5 eV of the Fermi level it is lowest (0.18) at +0.60 eV."]}, "run_times": {"this_property": ["Our DFT code, r²SCAN+rVV10 single point with density of states (12 atoms, 192 k-points, 900-point k-mesh for the density of states): 48 s on 16 vCPUs (AMD EPYC)."]}}